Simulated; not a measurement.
{"formula": "Li2SrCeF8", "space_group": "I-4", "property": "effective masses", "method": {"name": "r²SCAN without spin–orbit coupling or phonons, as the bare bands' conductivity masses, averaged over each edge's carriers at 300 K", "program": "The DFT code and BoltzTraP2 26.3.1"}, "notes": ["A carrier's mass is the harmonic mean over directions.", "The distance to the next band is the least at one k-point, among the states within 0.1 eV of the edge.", "Values are capped at 50 mₑ. A heavier mass is only rough, and the interpolation's noise can make it far too light.", "Coordinates of k are in the reciprocal axes of the conventional cell.", "The remaining notes are on the crystal's structure and ground state.", "The gap of a halide in r²SCAN is typically 25 to 35% too narrow, by our tests."], "caution": "Some of these results are doubtful; see the notes after them.", "structure": {"cell": {"a": 5.261, "c": 11.339}, "sites": [["Li", "2a", 0, 0, 0], ["Li", "2c", 0, 0.5, 0.25], ["Sr", "2b", 0, 0, 0.5], ["Ce", "2d", 0, 0.5, 0.75], ["F", "8g", 0.1411, 0.2726, 0.9111], ["F", "8g", 0.1698, 0.7777, 0.3215]], "relaxed_in": "r²SCAN", "starting_structure": "a calculated one from the Alexandria database"}, "values": {"electron_mass_mₑ": "over 50", "electron_masses_by_direction_mₑ": {"in the ab plane": "over 50", "along c": "over 50"}, "electron_density_of_states_mass_mₑ": "over 50", "conduction_bottom_at": "zone-boundary point k = (0, 0, 1)", "distance_to_the_next_conduction_band_eV": 0.04, "hole_mass_mₑ": 21, "hole_masses_by_direction_mₑ": {"in the ab plane": 19, "along c": 27}, "hole_density_of_states_mass_mₑ": 31, "effective_density_of_valence_states_at_300_K_per_cm3": 4.3e+21, "valence_top_at": "near k = (0.06, 0.37, 1)", "distance_to_the_next_valence_band_eV": 0.0}, "ground_state": {"method": "r²SCAN", "program": "dft", "energy_above_hull_meV_per_atom": 4, "magnetic_order": "none"}, "notes_on_the_results": {"notes": ["The conduction band comes within 0.02 eV of its bottom at a point near k = (0.06, 0.37, 1) too.", "Electrons, whose edge lies at the zone-boundary point k = (0, 0, 1): 4600 mₑ in the ab plane and 9300 along c, with a harmonic mean of 5500. Their band comes within 0.02 eV of that edge at a point near k = (0.06, 0.37, 1), where the gap counts as direct. Their density-of-states mass, with all bands and valleys, is 77 mₑ. At the edge's own wavevector, the next band lies 0.06 eV higher. Among the states within 0.1 eV of the edge, that vertical distance falls to about 0.04 eV.", "The conduction band may be cerium's 4f, which r²SCAN misplaces."], "on_the_method": {"known_error": "We have no test on bands as narrow as its electrons' and holes', whose masses depend strongly on the functional, and whose real carriers often hop as small polarons."}}, "run_times": {"this_property": ["r²SCAN single point with band energies, 3 runs (12 atoms, 75 k-points): from 10 s (bands at 2 k-points) to 23 s (bands at 67 k-points) on 4 vCPUs (Intel Xeon), summing to 45 s.", "r²SCAN single point with band energies, 3 runs (12 atoms, 75 k-points): from 13 s (bands at 303 k-points) to 49 s (bands at 320 k-points) on 16 vCPUs, summing to 80 s.", "BoltzTraP2, band interpolation and Boltzmann transport (12 atoms, 14 bands, 335 irreducible k-points): 13 s on 4 vCPUs (AMD EPYC).", "Together these used 25 vCPU-minutes."]}}